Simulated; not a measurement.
{"formula": "CaLa3Ti4O12", "space_group": "Pm", "property": "band gap and magnetic moments under pressure", "method": {"name": "r²SCAN+U (U = 1.4 eV on Ti), from cells of slightly less and more volume with the shape and atoms relaxed, at 0 K", "program": "dft", "known_error": "In our tests of r²SCAN on nine mostly stiff crystals without moments, the gap's dE/d ln V was on average 1.0 eV from the measured one and its dE/dP 7 meV per GPa, though a soft crystal's error per GPa can be many times that, and those tests say nothing of a magnet's slopes."}, "notes": ["The remaining notes are on the crystal's structure and ground state.", "r²SCAN+U can choose the wrong magnetic order, or give one to a crystal that really has none.", "A U can give moments to a compound with one d electron that really has none, as it does the metal SrVO₃, and VO₂, whose ions really pair."], "caution": "Some of these results are doubtful; see the notes after them.", "values": {"gap_slope_with_pressure_meV_per_GPa": 0.5, "gap_slope_with_log_volume_eV": -0.09, "least_direct_gap_slope_with_log_volume_eV": -0.24, "log_moment_slope_with_log_volume": 0.55, "hydrostatic_bulk_modulus_GPa": 177}, "structure": {"cell": {"a": 5.592, "b": 7.818, "c": 5.597, "beta": 90.84}, "sites": [["Ca", "1a", 0.0081, 0, 0.0062], ["La", "1a", 0.489, 0, 0.5035], ["La", "1b", 0.4983, 0.5, 0.4173], ["La", "1b", 0.9847, 0.5, 0.9208], ["Ti", "2c", 0.4943, 0.2453, 0.9602], ["Ti", "2c", 0.9935, 0.2445, 0.4598], ["O", "1a", 0.5824, 0, 0.9581], ["O", "1a", 0.92, 0, 0.43], ["O", "1b", 0.071, 0.5, 0.48], ["O", "1b", 0.4185, 0.5, 0.9604], ["O", "2c", 0.1968, 0.2042, 0.7459], ["O", "2c", 0.2834, 0.2123, 0.2528], ["O", "2c", 0.7063, 0.2905, 0.6684], ["O", "2c", 0.786, 0.2957, 0.1793]], "relaxed_in": "r²SCAN+U (U = 1.4 eV on Ti)", "starting_structure": "a guess, made by putting other elements into another crystal's structure, and relaxing or resizing it with learned potentials"}, "ground_state": {"method": "r²SCAN+U", "program": "dft", "energy_above_hull_meV_per_atom": 4, "band_gap_eV": 0.18, "magnetic_order": "antiferromagnetic"}, "notes_on_the_results": {"notes": ["With 1% less and more volume (steps of 0.01 in ln V), and the shape and atoms relaxed, in the same magnetic order, the pressure changes by +1.81 and −1.73 GPa, which is a bulk modulus of 177 GPa. Each 1% of volume changes a by 0.27%, b by 0.28% and c by 0.45%, and the angles too.", "The r²SCAN+U gap changes by +1 meV when squeezed and by −1 meV when stretched, so dE/d ln V is −0.09 eV and dE/dP is 0.5 meV per GPa.", "The least direct gap changes by +2 meV when squeezed and by −2 meV when stretched, so its dE/d ln V is −0.24 eV and its dE/dP is 1.3 meV per GPa.", "The integral of the spin density's size, which is 0.15 μB per atom, changes by −0.55% when squeezed and by +0.54% when stretched, so d ln m/d ln V is 0.55.", "A small strain leads to a lower energy, so the structure may be unstable, and these results are for it with its symmetry kept.", "A slope of under 1 eV in the volume is within the method's error, so even its sign is unsure."]}, "run_times": {"this_property": ["r²SCAN+U relaxation in a fixed cell, 9 runs (40 atoms, 90 k-points, spin-polarised): from 70 s (1 step) to 4.8 min (6 steps) on 16 vCPUs (AMD EPYC), summing to 26 min.", "r²SCAN+U single point with band energies, 3 runs (40 atoms, 90 k-points, bands at 116 k-points, spin-polarised): 2.5 to 3.0 min each on 16 vCPUs (AMD EPYC), summing to 8.0 min.", "Together these used 9.1 vCPU-hours."]}}